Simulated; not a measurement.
{"formula": "PtTi3S8", "space_group": "R-3m", "property": "band gap under pressure", "method": {"name": "r²SCAN+rVV10, from cells of slightly less and more volume with the shape and atoms relaxed, at 0 K", "program": "dft", "known_error": "In our tests of r²SCAN on nine mostly stiff crystals without moments, the gap's dE/d ln V was on average 1.0 eV from the measured one and its dE/dP 7 meV per GPa, though a soft crystal's error per GPa can be many times that."}, "notes": ["Its molecules, chains or layers are only weakly bound to one another, so the modulus, and any slope per GPa, is rough.", "The slopes leave out spin–orbit coupling, which can change them."], "caution": "The crystal's structure or ground state is in some doubt; see the notes after the results.", "structure": {"cell": {"a": 6.796, "c": 17.798}, "sites": [["Pt", "3a", 0, 0, 0], ["Ti", "9e", 0.5, 0, 0], ["S", "6c", 0, 0, 0.2546], ["S", "18h", 0.1652, 0.8348, 0.0799]], "relaxed_in": "r²SCAN+rVV10", "starting_structure": "a calculated one from the Alexandria database"}, "values": {"gap_slope_with_pressure_meV_per_GPa": -62.8, "gap_slope_with_log_volume_eV": 1.94, "least_direct_gap_slope_with_log_volume_eV": 1.94, "hydrostatic_bulk_modulus_GPa": 30.8}, "ground_state": {"method": "r²SCAN+rVV10", "program": "dft", "energy_above_hull_meV_per_atom": 63, "band_gap_eV": 0.31, "band_gap_with_spin_orbit_eV": 0.25, "magnetic_order": "none"}, "notes_on_the_results": {"notes": ["With 1% less and more volume (steps of 0.01 in ln V), and the shape and atoms relaxed, the pressure changes by +0.33 and −0.29 GPa, which is a bulk modulus of 30.8 GPa. Each 1% of volume changes a by 0.14% and c by 0.72%.", "The r²SCAN+rVV10 gap changes by −19 meV when squeezed and by +19 meV when stretched, so dE/d ln V is 1.94 eV and dE/dP is −62.8 meV per GPa.", "The gap stays direct, so the least direct gap has nearly the same slope.", "The remaining notes are on the crystal's structure and ground state.", "The crystal's relaxation began in space group C2/m with 12 atoms in the primitive cell, and ended within 0.03 Å of the higher symmetry of space group R-3m.", "In r²SCAN+rVV10, a gap as narrow as this crystal's is often half the real one, or less."]}, "run_times": {"this_property": ["r²SCAN+rVV10 relaxation in a fixed cell, 9 runs (12 atoms, 180 k-points): from 9 s (1 step) to 16 s (4 steps) on 16 vCPUs (AMD EPYC), summing to 1.9 min.", "r²SCAN+rVV10 single point with band energies, 3 runs (12 atoms, 105 k-points, bands at 50 k-points): 7 to 8 s each on 16 vCPUs (AMD EPYC), summing to 22 s.", "Together these used 36 vCPU-minutes."]}}